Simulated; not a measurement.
{"formula": "Mg6IrIn2", "space_group": "Immm", "property": "relaxed structure and formation energy", "method": {"name": "r²SCAN", "program": "dft", "known_error": "On alloys and other crystals with few anions or none in our tests, it missed measured formation enthalpies by 0.05 eV per atom and volumes by 1.5% on average. Its competing phases and elements may have used any of our builds. Put on one zero, their energies agreed within 0.13 meV per atom in nine of ten, but about one magnetic run in fifty ended in another state."}, "notes": ["A learned potential took the relaxation's first steps, and DFT finished it. No distortion of lower symmetry was looked for, except any that an order of spins or orbitals brings, so the crystal may be unstable against one.", "The values with spin–orbit coupling rest on a further run, with no atom moved. All the others leave it out.", "The hull is built from a list of measured and predicted phases of these elements, in the same method. Most of those were relaxed by a learned potential and then loosely by DFT, which in a few left the potential's cell as it was.", "In our tests the cohesive energies of 22 transition metals missed by 0.4 eV per atom on average, and a compound carries its elements' errors in proportion.", "The states at the Fermi level are averaged over about 0.1 eV.", "A label such as Mg1 counts that element's sites, in the structure's order.", "The formation energy is relative to hcp Mg, fcc Ir and tetragonal In."], "structure": {"cell": {"a": 4.846, "b": 8.033, "c": 9.896}, "sites": [["Mg", "4g", 0, 0.1742, 0], ["Mg", "8l", 0, 0.201, 0.3501], ["Ir", "2b", 0, 0.5, 0.5], ["In", "4j", 0.5, 0, 0.2976]], "relaxed_in": "r²SCAN", "before_relaxation": {"source": "a calculated one from the Alexandria database", "space_group": "Immm", "cell": {"a": 4.881, "b": 8.097, "c": 9.92}, "sites": [["Mg", "4g", 0, 0.1729, 0], ["Mg", "8l", 0, 0.202, 0.3501], ["Ir", "2b", 0, 0.5, 0.5], ["In", "4j", 0.5, 0, 0.3023]]}}, "values": {"formation_energy_eV_per_atom": -0.132, "energy_above_hull_meV_per_atom": 109, "cohesive_energy_eV_per_atom": 2.6, "band_gap_eV": 0.0, "states_at_fermi_level_per_eV_per_atom": 0.37, "unenhanced_sommerfeld_coefficient_mJ_per_K2_per_mol_of_atoms": 0.88, "density_g_per_cm3": 4.89, "volume_Å3_per_atom": 21.4, "magnetic_order": "none", "formation_energy_with_spin_orbit_eV_per_atom": -0.129, "band_gap_with_spin_orbit_eV": 0.0, "states_at_fermi_level_with_spin_orbit_per_eV_per_atom": 0.38, "dimensions_of_bonding": 3, "is_polar": false, "nearest_neighbours_Å": {"Mg–Ir": 2.8, "Mg–In": 2.81}, "neighbours": {"Mg1": "2 Ir at 2.80 Å, 7 Mg (1 at 2.80, 4 at 3.01 and 2 at 3.47 Å) and 2 In at 3.30 Å", "Mg2": "3 In (1 at 2.81 and 2 at 2.96 Å), 1 Ir at 2.82 Å and 7 Mg at 2.97 to 3.47 Å", "Ir": "8 Mg (4 at 2.80 and 4 at 2.82 Å) and 2 In at 2.95 Å", "In": "8 Mg (2 at 2.81, 4 at 2.96 and 2 at 3.30 Å) and 1 Ir at 2.95 Å"}, "lowest_mixture_of_other_formulas": [{"formula": "Mg2In", "space_group": "P-62m", "share_of_atoms": 0.556, "formation_energy_eV_per_atom": -0.13, "structure_is_from": "the Materials Project"}, {"formula": "Mg3Ir", "space_group": "P6_3cm", "share_of_atoms": 0.296, "formation_energy_eV_per_atom": -0.35, "structure_is_from": "the Materials Project"}, {"formula": "Mg2IrIn", "space_group": "P6_3/mmc", "share_of_atoms": 0.148, "formation_energy_eV_per_atom": -0.379, "structure_is_from": "OQMD"}], "energy_above_that_mixture_meV_per_atom": 100}, "notes_on_the_results": {"notes": ["The crystal lies 109 meV per atom above another structure of this formula, one built by analogy with a form of Mg₆RhIn₂, in space group P-62m. That structure has a formation energy of −0.241 eV per atom and 20.6 Å³ per atom, and is listed with 9 atoms in its primitive cell. On its own mesh of k-points, that structure's gap is zero in r²SCAN.", "No moments survive from a start with parallel spins."]}, "run_times": {"relaxation_and_ground_state": ["The learned potential PET-MAD, first guess at the structure, which DFT may not use (9 atoms): 15 s on 4 vCPUs (AMD EPYC).", "r²SCAN single point, 4 runs (9 atoms): from 4 s (192 k-points, light settings) to 14 s (45 k-points, spin-polarised) on 4 vCPUs, summing to 36 s.", "r²SCAN relaxation (9 atoms, 256 k-points, 6 steps): 5 s on 16 vCPUs (AMD EPYC).", "r²SCAN single point with band energies (9 atoms, 256 k-points, bands at 192 k-points): 5 s on 16 vCPUs (AMD EPYC).", "r²SCAN single point with density of states (9 atoms, 108 k-points, 864-point k-mesh for the density of states): 4 s on 16 vCPUs (AMD EPYC).", "r²SCAN+SOC single point with density of states (9 atoms, 108 k-points, 864-point k-mesh for the density of states): 21 s on 16 vCPUs (Intel Xeon).", "Together these used 13 vCPU-minutes."]}}